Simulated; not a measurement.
{"formula": "Ba6Bi2AsP", "space_group": "P2_1/c", "property": "orbital make-up of the electronic states", "method": {"name": "r²SCAN+rVV10, with Löwdin's projections of the states", "program": "our DFT code", "known_error": "In our tests on 61 crystals, our DFT code and VASP agreed within 0.05 eV on a centre and 1 point on a share nine times in ten, but another choice of orbitals often changes a share by 10 to 60% of itself, and typically moves a centre by 0.1 eV, or by 0.3 for an early metal's d and 0.7 for a metal's p."}, "notes": ["Our DFT code projects the states on free atoms' orbitals, made orthogonal by Löwdin's method, and our own script averages over energy, so counts and shares are approximate.", "A shell's centre is the mean energy of the middle 80% of its filled states, over all its element's atoms, and its marks are the means around their 10% and 90% points. Its count includes its share of the bonds, so a formally empty shell has one too.", "Energies are from the valence-band top, and states are counted down to −17 eV. A shell may have gaps between its marks, so its centre is a mean and needn't be a level. Weight in a distant band can pull a mark far out, and the centre too.", "The shares of the highest filled and the lowest empty state are means over any states that are degenerate with them. Those within 0.3 eV can differ, since a flatter band nearby can outweigh that state.", "The empty d shell of Ba is projected on for the shares, and not for the counts.", "The d shell of Ba is wide enough to take in part of the neighbours' states, so its weight in the filled states can be too high.", "These states are calculated without spin–orbit coupling, which would split Ba 5p and Bi 6p."], "caution": "Some of these results are doubtful; see the notes after them.", "structure": {"cell": {"a": 8.282, "b": 8.9, "c": 14.516, "beta": 124.81}, "sites": [["Ba", "4e", 0.1312, 0.1903, 0.4405], ["Ba", "4e", 0.2542, 0.6947, 0.4398], ["Ba", "4e", 0.3713, 0.052, 0.2525], ["Bi", "4e", 0.2246, 0.0753, 0.75], ["As", "2a", 0, 0, 0], ["P", "2d", 0.5, 0, 0.5]], "relaxed_in": "r²SCAN+rVV10", "starting_structure": "a calculated one from the Alexandria database"}, "values": {"filled_shells": {"Ba 5p": {"electrons_per_atom": 6.0, "centre_eV": -13.23, "lower_mark_eV": -13.5, "upper_mark_eV": -13.0}, "Bi 6s": {"electrons_per_atom": 1.8, "centre_eV": -9.25, "lower_mark_eV": -9.6, "upper_mark_eV": -9.2}, "Bi 6p": {"electrons_per_atom": 4.9, "centre_eV": -0.71, "lower_mark_eV": -1.4, "upper_mark_eV": -0.3}, "As 4s": {"electrons_per_atom": 1.8, "centre_eV": -8.65, "lower_mark_eV": -10.1, "upper_mark_eV": -8.4}, "As 4p": {"electrons_per_atom": 5.0, "centre_eV": -0.7, "lower_mark_eV": -1.8, "upper_mark_eV": -0.2}, "P 3p": {"electrons_per_atom": 5.0, "centre_eV": -0.79, "lower_mark_eV": -1.7, "upper_mark_eV": -0.2}}, "shares_within_0.3_eV_of_the_valence_band_top_percent": {"As 4p": 31, "P 3p": 22, "Ba 5d": 21, "Bi 6p": 21, "the rest": 5}, "shares_within_0.3_eV_of_the_conduction_band_bottom_percent": {"Ba 5d": 35, "Bi 6s": 8, "Bi 6p": 8, "As 4s": 2, "As 4p": 1, "P 3p": 1, "the rest": 45}, "shares_of_the_highest_filled_state_percent": {"As 4p": 39, "P 3p": 34, "Ba 5d": 12, "Bi 6p": 7, "the rest": 8}, "shares_of_the_lowest_empty_state_percent": {"Ba 5d": 23, "Bi 6s": 12, "Bi 6p": 5, "As 4s": 2, "the rest": 59}}, "ground_state": {"method": "r²SCAN+rVV10", "program": "our DFT code", "energy_above_hull_meV_per_atom": 13, "magnetic_order": "none"}, "notes_on_the_results": {"notes": ["The highest energy at which Ba 5p holds most of the states is −12.90 eV, and the next band begins 3.45 eV above that.", "The rest of the states lies in shells that aren't named, such as most elements' outer s, or in no orbital, as between the atoms. At the conduction-band bottom it is so large that the named shells are a poor description. Most metals' empty p shells aren't projected on, so their neighbours' counts and shares take in part of that weight.", "The remaining notes are on the crystal's structure and ground state.", "Spin–orbit coupling narrows the gap in r²SCAN+rVV10 little, if at all. In our tests on such compounds of Pb, Bi or Po, that gap was typically 20 to 30% narrower than HSE06's, which may itself be too wide."]}, "run_times": {"this_property": ["Our DFT code, r²SCAN+rVV10 single point with density of states, 2 runs (20 atoms, 48 k-points, 245-point k-mesh for the density of states): 1.9 to 2.3 min each on 16 vCPUs (AMD EPYC).", "Of these, the runs added for the analysis of the shells (methods run: r²SCAN+rVV10) used 30 vCPU-minutes.", "Of these, the runs added for the analysis of the band edges (methods run: r²SCAN+rVV10) used 37 vCPU-minutes.", "A calculation may also rest on runs that weren't added for it."]}}